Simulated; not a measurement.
{"formula": "TmNiO3", "space_group": "Pnma", "property": "magnetic ground state among collinear orders", "method": {"name": "r²SCAN+U (U = 2.4 eV on Ni)", "program": "our DFT code", "known_error": "On oxides and halides with a U in our tests, it told rightly whether a magnet has a net moment or is an antiferromagnet in 158 of 184, missed measured ordered moments by 0.3 μB on average, and gave an order to 10 of 11 that really have none. Its competing phases and elements may have used one too. Put on one zero, their energies agreed within 0.13 meV per atom in nine of ten, but about one magnetic run in fifty ended in another state."}, "notes": ["The moments are spins alone, and a site's is that within a sphere whose radius is about 0.4 of its atom's shortest bond.", "A label such as O1 counts that element's sites, in the structure's order.", "The polarisation is averaged over about 0.1 eV.", "Tm is calculated as trivalent, with its 4f electrons held in the core, so their moment and levels are left out. Its PAW file is pslibrary's, regenerated with an added f projector that was set by agreement with VASP."], "caution": "Some of these results are doubtful; see the notes after them.", "structure": {"cell": {"a": 5.524, "b": 7.306, "c": 5.095}, "sites": [["Tm", "4c", 0.0814, 0.25, 0.4771], ["Ni", "4a", 0, 0, 0], ["O", "4c", 0.4661, 0.25, 0.6106], ["O", "8d", 0.1907, 0.5541, 0.6923]], "relaxed_in": "r²SCAN+U (U = 2.4 eV on Ni)", "starting_structure": "a calculated one from the Materials Project"}, "values": {"magnetic_order_without_4f_moments": "ferromagnetic", "kind_of_order_is_decided_in_this_method": true, "net_moment_without_4f_moments_μB_per_formula_unit": 1.0, "magnetisation_without_4f_moments_T": 0.23, "site_moments_without_4f_moments_μB": {"Ni": 1.13, "O1": -0.07, "O2": -0.05}, "spin_polarisation_at_fermi_level_percent_without_4f_moments": 100, "whole_band_gap_of_the_insulating_spin_eV": 2.86, "list_of_orders": [{"order": "parallel spins", "energy_meV_per_magnetic_atom": 0}, {"order": "spins opposed in half of the Ni–Ni pairs at 3.65 Å, none at 3.76 Å and none at 5.09 Å", "energy_meV_per_magnetic_atom": 41}, {"order": "spins opposed in all of the Ni–Ni pairs at 3.65 Å, none at 3.76 Å and none at 5.09 Å", "energy_meV_per_magnetic_atom": 53}, {"order": "spins opposed in none of the Ni–Ni pairs at 3.65 Å, half at 3.76 Å and all at 5.09 Å", "energy_meV_per_magnetic_atom": 61}, {"order": "spins opposed in all of the Ni–Ni pairs at 3.65 Å, all at 3.76 Å and none at 5.09 Å (0.9 μB on Ni)", "energy_meV_per_magnetic_atom": 184}]}, "ground_state": {"method": "r²SCAN+U", "program": "our DFT code", "energy_above_hull_meV_per_atom": 0}, "notes_on_the_results": {"notes": ["By their coarse meshes of k-points, the list's energies can be several meV off.", "The pairs that O bridges at over 140° are Ni–O–Ni at 3.65 Å (144°) and 3.76 Å (145°).", "This is the lowest state found from 17 collinear starts. The list's distances and energies, per Ni, are from rougher runs with fewer k-points, on the structure relaxed from parallel spins. With the two compared states relaxed and with the full k-points, the best other state (spins opposed in all of the pairs at 3.65 Å, none at 3.76 Å and none at 5.09 Å) lies 28 meV per Ni higher. The list leaves out further states, from +69 up.", "The best other state, which lay at +53 meV per Ni in the rougher runs, has relaxed into a structure that differs from the ground state's by a strain of up to 2.0% and shifts of up to 0.05 Å. A start with parallel spins that is relaxed from there reaches no clearly lower form.", "The electrons with a U may settle in several states, and this is the lowest that a search found in this cell.", "It is a half-metal, with its gap in the minority spin.", "The crystal comes out as a metal with its U, which suits insulators: a U favours moments, and an order of charges or orbitals that would open a gap can be missed."]}}